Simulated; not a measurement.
{"formula": "Ag8As", "space_group": "I4/mmm", "property": "relaxed structure and formation energy", "method": {"name": "r²SCAN", "program": "dft", "known_error": "On alloys and other crystals with few anions or none in our tests, it missed measured formation enthalpies by 0.05 eV per atom and volumes by 1.5% on average. Its competing phases and elements may have used any of our builds. Put on one zero, their energies agreed within 0.13 meV per atom in nine of ten, but about one magnetic run in fifty ended in another state."}, "notes": ["A learned potential took the relaxation's first steps, and DFT finished it. No distortion of lower symmetry was looked for, except any that an order of spins or orbitals brings, so the crystal may be unstable against one.", "The hull is built from a list of measured and predicted phases of these elements, in the same method. Most of those were relaxed by a learned potential and then loosely by DFT, which in a few left the potential's cell as it was.", "In our tests the cohesive energies of 22 transition metals missed by 0.4 eV per atom on average, and a compound carries its elements' errors in proportion.", "The states at the Fermi level are averaged over about 0.1 eV.", "A label such as Ag1 counts that element's sites, in the structure's order.", "The formation energy is relative to fcc Ag and black As (not its usual form).", "Our list of phases has no other structure of this formula, so none was compared."], "structure": {"cell": {"a": 8.725, "c": 4.13}, "sites": [["Ag", "8h", 0.3326, 0.3326, 0], ["Ag", "8i", 0.3344, 0, 0], ["As", "2a", 0, 0, 0]], "relaxed_in": "r²SCAN", "before_relaxation": {"source": "a calculated one from the Alexandria database", "space_group": "I4/mmm", "cell": {"a": 8.835, "c": 4.161}, "sites": [["Ag", "8h", 0.3326, 0.3326, 0], ["Ag", "8i", 0.3339, 0, 0], ["As", "2a", 0, 0, 0]]}}, "values": {"formation_energy_eV_per_atom": 0.047, "energy_above_hull_meV_per_atom": 47, "cohesive_energy_eV_per_atom": 2.82, "band_gap_eV": 0.0, "states_at_fermi_level_per_eV_per_atom": 0.28, "unenhanced_sommerfeld_coefficient_mJ_per_K2_per_mol_of_atoms": 0.65, "density_g_per_cm3": 9.91, "volume_Å3_per_atom": 17.46, "magnetic_order": "none", "dimensions_of_bonding": 3, "is_polar": false, "nearest_neighbours_Å": {"Ag–Ag": 2.89, "Ag–As": 2.92}, "neighbours": {"Ag1": "10 Ag (4 at 2.90 and 6 at 2.92 Å) and 2 As at 2.92 Å", "Ag2": "11 Ag (1 at 2.89, 6 at 2.90 and 4 at 2.92 Å) and 1 As at 2.92 Å", "As": "12 Ag at 2.92 Å [AsAg₁₂ cuboctahedron]"}, "lowest_mixture_of_other_formulas": [{"formula": "Ag", "share_of_atoms": 0.889}, {"formula": "As", "share_of_atoms": 0.111}], "energy_above_that_mixture_meV_per_atom": 47}, "notes_on_the_results": {"notes": ["The relaxed crystal is itself among the listed phases, one from Alexandria.", "No lower state came from starting with parallel or opposed spins."]}, "run_times": {"relaxation_and_ground_state": ["The learned potential PET-MAD, first guess at the structure, which DFT may not use (9 atoms): 12 s on 4 vCPUs (AMD EPYC).", "r²SCAN single point, 7 runs: from 8 s (9 atoms, 192 k-points, light settings) to 27 s (18 atoms, 96 k-points, spin-polarised, light settings) on 4 vCPUs (AMD EPYC), summing to 98 s.", "r²SCAN single point, 2 runs (18 atoms, 96 k-points, spin-polarised, light settings): 15 to 18 s each on 16 vCPUs (AMD EPYC).", "r²SCAN relaxation, 2 runs (9 atoms): 11 s (320 k-points, 5 steps) and 12 s (648 k-points, 6 steps) on 16 vCPUs (AMD EPYC).", "r²SCAN single point with band energies (9 atoms, 320 k-points, bands at 145 k-points): 8 s on 16 vCPUs (AMD EPYC).", "Together these used 24 vCPU-minutes."]}}